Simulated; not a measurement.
{"subject": "ZnO with Al on 1.39% of the Zn sites (5.9×10²⁰ cm⁻³)", "series": ["Dopants on 1.39% of the Zn sites of ZnO (5.9×10²⁰ cm⁻³)", "Al on Zn in ZnO"], "host": {"name": "ZnO", "space_group": "P6_3mc", "conventional_vectors_ang": {"a": [3.235, 0.0, 0.0], "b": [-1.618, 2.802, 0.0], "c": [0.0, 0.0, 5.212]}, "about": "Its lattice was relaxed beforehand in our DFT code, with r²SCAN.", "conduction_edge_at": "Γ", "valence_edge_at": "Γ"}, "cell": {"about": "One neutral dopant in a periodic cell with the undoped lattice, so the dopants form an ordered array, all of them substitutional, with no pairs, clusters or compensating defects. It doesn't show whether so much can be dissolved, or how much of it would be active in a real sample. In particular, one neutral dopant can't form a negative DX centre by taking another's electron.", "formula": "Zn71O72Al", "nearest_dopants_apart_ang": 11.2, "vectors_ang": [[-9.706, -5.604, 0.0], [-9.706, 5.604, 0.0], [0.0, 0.0, -15.635]]}, "structure": {"method": "r²SCAN in VASP 6.6.1 (our patched build), on a k-mesh of 3×3×3, through Γ, with our own optimiser. PBEsol first relaxed 6 starts with no symmetry in a cell of 72 atoms: the dopant on its site, with its neighbours moved out or in, with a bond broken in either of two ways, and shaken. r²SCAN then relaxed the lowest few there, each with the symmetry that it nearly had, and the best once more with no symmetry and a bond stretched. The lowest, and up to three others that might be lower at this concentration, were then relaxed in this cell. A form with less symmetry is taken only if it's lower by about 0.03 eV. In r²SCAN, a dopant whose valence differs from the replaced atom's began with a moment, and unless one is given lost it, or was lower without it. A hybrid's own relaxation, which wasn't run, might trap a carrier that this leaves free.", "site": "Zn site, beside 4 O", "point_group": "3m", "keeps_the_site's_symmetry": true, "dopant's_move_ang": 0.0, "bonds_ang": ["O 1.788", "O 1.788", "O 1.788", "O 1.791"], "the_replaced_atom's_bonds_ang": ["O 1.971", "O 1.971", "O 1.971", "O 1.978"], "atoms_near_the_dopant_ang": ["Al 0.000 0.000 0.000", "O -1.467 -0.847 -0.573", "O 0.000 1.694 -0.573", "O 1.467 -0.847 -0.573", "O 0.000 0.000 1.791", "Zn -1.622 -0.936 2.603", "Zn 0.000 1.873 2.603", "Zn 1.622 -0.936 2.603", "Zn -1.614 -0.932 -2.619", "Zn 0.000 1.864 -2.619", "Zn 1.614 -0.932 -2.619", "O 0.000 0.000 -3.223", "Zn -3.235 0.009 0.000", "Zn 1.610 -2.806 0.000", "Zn -1.610 -2.806 0.000", "Zn 1.625 2.797 0.000", "Zn -1.625 2.797 0.000", "Zn 3.235 0.009 0.000", "O -3.224 0.002 1.966", "O 1.611 -2.793 1.966", "O -1.611 -2.793 1.966", "O 1.613 2.791 1.966", "O -1.613 2.791 1.966", "O 3.224 0.002 1.966", "O 0.000 -3.729 -0.636", "O 3.229 1.864 -0.636", "O -3.229 1.864 -0.636"]}, "lattice_strain": {"method": "r²SCAN in VASP 6.6.1 (our patched build): the doped cell's stress, less the undoped cell's and corrected for the plane waves' cutoff and the forces left on its atoms, over the host's stiffness. This is the strain that would free the cell, to first order, averaged over the dopant's orientations. It includes the free carriers' own effect. The bands below are at the undoped lattice, and the gap's further change is the undoped host's under this strain, in r²SCAN.", "known_error": "Against measured lattices, for 17 dopants in Si, Ge, diamond, GaAs, GaSb and two oxides, the median error in the strain over the dopants' density was 0.25 Å³, or 9%, with every sign right, which passed our check. In those oxides, Nb's in SrTiO₃ was 1% too large, and Sn's in In₂O₃ 37% too small. It has no layered host.", "mean_linear_strain_percent": -0.011, "by_axis_percent": {"across c": -0.035, "along c": 0.037}, "linear_strain_over_the_dopants'_density_ang3": -0.18, "gap's_further_change_eV": 0.0}, "bands": {"method": "Each method is a self-consistent run in VASP 6.6.1 (our patched build) on the structure above, with a Gaussian smearing of 0.08 eV and no spin–orbit coupling. Our own script unfolds its orbitals by projecting them on the host's Bloch states. A doped cell's band edge is where most of the weight of the host's edge state has gone, so the dopant's own states may lie in the gap beyond it. Where the dopant splits degenerate states, an edge or valley is the mean of those that fold onto one k-point of the cell. Changes are from the same cell with no dopant, and an edge's own shift is against the mean potential at the cores of the host's atoms beyond the dopant's neighbours. A share on an atom is that of the weight within all the atoms' spheres. Carriers count as free where over half of their orbital (or 35%, if that gives a whole number of them) lies on the host's few states nearest the edge, or nearly all on its nearest dozen, and the edge itself holds some. Two filled orbitals that share one such state evenly count as one. The plane waves reach 430 eV, with the PAW files Al_GW, O_GW and Zn_GW. The undoped host's Fermi surface for that many carriers comes from fine k-meshes of its primitive cell, in the same method, at 0 K, and gives the rigid bands' values. The unfolded band's shift and slope at one pair of k-points then give the values with the dopant, and those with the same carriers in a uniform background in its place. Those points lie away from the array's Bragg planes, on HSE06's surface for the nearest of 0.5, 1, 2 or 3 carriers in the cell. An ordered array also slows an orbital just by mixing in the host's states that it folds nearby, as a random alloy wouldn't. So the slope is divided by that which the same mixture of up to 14 of the nearest would have in the rigid bands. The Fermi level and the edges keep the array's repulsion between those states, except among nearly level ones, whose mean is taken. The optical mass is ne²/ε₀ωp², with ωp unscreened, so a measured plasma edge lies lower by about √ε∞. It has no enhancement by phonons. None of these functionals has the carriers' dynamical screening, which narrows a real doped crystal's gap, and only the hybrid has part of their exchange. The absorption edge is the lowest vertical transition that the carriers don't block, whether or not it's allowed, with no excitons or band tails. The band that holds no carriers is taken to shift as its edge does. The array folds host states near the conduction edge onto each other, and the dopant's self-consistent potential mixes them. The scattering potential is the root-mean-square matrix element between those that first become nearly level, about 0.54 eV from the edge and 0.40 Å⁻¹ apart, times the cell's volume. Where a second band is nearly level at the same wavevector, the mean includes the element with it too, which may be zero by symmetry. In the Born approximation the rate of scattering between them goes as its square. It isn't a mobility, and says nothing of scattering between other states. It's left out where the dopant mixes them strongly with further levels.", "known_error": "The masses missed our check against measured plasma energies: for 10 pairs of host and dopant, HSE06's median error was 32%, and the meta-GGAs' 19 to 34%. In HSE06, Mo in In₂O₃ got no mass, and counts as a miss. P in Ge was within 1%, Sn in In₂O₃ about 10% too light, C in GaAs 45% too heavy, and Nb in SrTiO₃ 65% too light. Two labs' masses for Al in ZnO themselves differ by a factor of 1.8. The rise of the absorption edge, or of the Fermi level over the valence edge, missed our check: for 10 donors in oxides and GaN, HSE06's was always above the measured one, by a median of 0.24 eV, or 82%, and the meta-GGAs' by 0.23 to 0.29 eV. It had the right order in 39 of the 41 pairs of one lab's samples that differ by over 0.05 eV. The gap's narrowing by carriers missed our check: for Si in β-Ga₂O₃ and Zn in GaAs, HSE06 gave only about 12% of that inferred from measurements, and the meta-GGAs about 5%. In our tests on F in ZnO and Al in Si, a cutoff of 620 eV with finer grids moved the meta-GGAs' change of gap, Fermi level and mass by at most 1%. For Al in 54 atoms of Si, a finer k-mesh moved HSE06's by 3%, 1% and under 1%. The array's shape matters. For 147 dopants in two shapes of cell, scaled to one concentration, r²SCAN's change of gap differed by a median of 0.012 eV (28% of it), and for one in ten by over 0.04 eV, or more than its own size. Between two shapes of cell, for 120 donors and acceptors in r²SCAN, the dopant's effect on the Fermi level differed by a median of 0.006 eV (2% of its depth), and for one in ten by over 0.04 eV (9%). Its effect on the mass differed by under 4% of the mass for nine in ten.", "r²SCAN, a meta-GGA": {"k_mesh": "3×3×3, through Γ", "spin": "It was run without spin.", "outcome": "Each dopant gives 1 free electron to the host's conduction band, or 5.9×10²⁰ cm⁻³.", "undoped_gap_eV": 1.232, "gap_change_eV": 0.0, "conduction_edge": {"shift_eV": -0.027, "weight_kept_percent": 100, "on_the_dopant_percent": 0.5}, "valence_edge": {"shift_eV": -0.028, "weight_kept_percent": 96, "on_the_dopant_percent": 0.0, "split_between": [{"shift_eV": -0.279, "weight_percent": 11}, {"shift_eV": 0.007, "weight_percent": 84}]}, "free_electrons": {"with_the_dopant": {"fermi_level_above_the_conduction_edge_eV": 0.864, "fermi_level_above_the_valence_edge_eV": 2.096, "absorption_edge's_rise_eV": 0.951, "optical_mass_in_electron_masses": 0.396, "unscreened_plasma_energy_eV": 1.43}, "undoped_in_a_uniform_background": {"gap_change_eV": -0.012, "fermi_level_above_the_conduction_edge_eV": 0.872, "absorption_edge's_rise_eV": 0.946, "optical_mass_in_electron_masses": 0.395, "unscreened_plasma_energy_eV": 1.43}, "undoped_with_rigid_bands": {"fermi_level_above_the_conduction_edge_eV": 0.869, "absorption_edge's_rise_eV": 0.955, "optical_mass_in_electron_masses": 0.395, "optical_mass_by_axis": {"across c": 0.401, "along c": 0.384}, "unscreened_plasma_energy_eV": 1.43, "states_at_the_fermi_level_per_eV_cm3": 1.4e+21}, "rigid_bands'_change_with_spin_orbit_coupling": {"fermi_level's_depth_eV": 0.0, "optical_mass_percent": 0}}, "band_at_the_fermi_surface": {"slope_over_the_undoped_band's": 1.0, "with_only_the_seven_nearest_put_down_to_the_array": 1.0, "with_the_array's_own_slowing": 1.0, "weight_kept_percent": 99, "on_the_dopant_percent": 0.3, "on_the_replaced_atom_when_undoped_percent": 0.6}, "scattering_potential_for_electrons_eV_ang3": 37.0}, "TASK, a meta-GGA made for band gaps": {"k_mesh": "3×3×3, through Γ", "spin": "It was run without spin.", "outcome": "Each dopant gives 1 free electron to the host's conduction band, or 5.9×10²⁰ cm⁻³.", "undoped_gap_eV": 2.066, "gap_change_eV": -0.015, "conduction_edge": {"shift_eV": -0.041, "weight_kept_percent": 100, "on_the_dopant_percent": 0.4}, "valence_edge": {"shift_eV": -0.026, "weight_kept_percent": 96, "on_the_dopant_percent": 0.0, "split_between": [{"shift_eV": -0.288, "weight_percent": 12}, {"shift_eV": 0.012, "weight_percent": 83}]}, "free_electrons": {"with_the_dopant": {"fermi_level_above_the_conduction_edge_eV": 0.786, "fermi_level_above_the_valence_edge_eV": 2.837, "absorption_edge's_rise_eV": 0.859, "optical_mass_in_electron_masses": 0.398, "unscreened_plasma_energy_eV": 1.43}, "undoped_in_a_uniform_background": {"gap_change_eV": -0.029, "fermi_level_above_the_conduction_edge_eV": 0.793, "absorption_edge's_rise_eV": 0.852, "optical_mass_in_electron_masses": 0.397, "unscreened_plasma_energy_eV": 1.43}, "undoped_with_rigid_bands": {"fermi_level_above_the_conduction_edge_eV": 0.789, "absorption_edge's_rise_eV": 0.877, "optical_mass_in_electron_masses": 0.398, "optical_mass_by_axis": {"across c": 0.404, "along c": 0.386}, "unscreened_plasma_energy_eV": 1.43, "states_at_the_fermi_level_per_eV_cm3": 1.4e+21}}, "band_at_the_fermi_surface": {"slope_over_the_undoped_band's": 1.0, "with_only_the_seven_nearest_put_down_to_the_array": 1.0, "with_the_array's_own_slowing": 1.0, "weight_kept_percent": 99, "on_the_dopant_percent": 0.3, "on_the_replaced_atom_when_undoped_percent": 0.7}, "scattering_potential_for_electrons_eV_ang3": 50.0}, "LAK, a meta-GGA made for gaps and bonding": {"k_mesh": "3×3×3, through Γ", "spin": "It was run without spin.", "outcome": "Each dopant gives 1 free electron to the host's conduction band, or 5.9×10²⁰ cm⁻³.", "undoped_gap_eV": 1.463, "gap_change_eV": 0.004, "conduction_edge": {"shift_eV": -0.023, "weight_kept_percent": 100, "on_the_dopant_percent": 0.5}, "valence_edge": {"shift_eV": -0.028, "weight_kept_percent": 96, "on_the_dopant_percent": 0.0, "split_between": [{"shift_eV": -0.28, "weight_percent": 12}, {"shift_eV": 0.008, "weight_percent": 83}]}, "free_electrons": {"with_the_dopant": {"fermi_level_above_the_conduction_edge_eV": 0.829, "fermi_level_above_the_valence_edge_eV": 2.296, "absorption_edge's_rise_eV": 0.919, "optical_mass_in_electron_masses": 0.399, "unscreened_plasma_energy_eV": 1.43}, "undoped_in_a_uniform_background": {"gap_change_eV": -0.004, "fermi_level_above_the_conduction_edge_eV": 0.836, "absorption_edge's_rise_eV": 0.918, "optical_mass_in_electron_masses": 0.398, "unscreened_plasma_energy_eV": 1.43}, "undoped_with_rigid_bands": {"fermi_level_above_the_conduction_edge_eV": 0.835, "absorption_edge's_rise_eV": 0.921, "optical_mass_in_electron_masses": 0.398, "optical_mass_by_axis": {"across c": 0.403, "along c": 0.388}, "unscreened_plasma_energy_eV": 1.43, "states_at_the_fermi_level_per_eV_cm3": 1.4e+21}}, "band_at_the_fermi_surface": {"slope_over_the_undoped_band's": 1.0, "with_only_the_seven_nearest_put_down_to_the_array": 1.0, "with_the_array's_own_slowing": 1.0, "weight_kept_percent": 99, "on_the_dopant_percent": 0.4, "on_the_replaced_atom_when_undoped_percent": 0.7}, "scattering_potential_for_electrons_eV_ang3": 45.0}, "no_result": {"HSE06": "It wasn't run in this cell."}, "agreement": "The methods agree on the number of free carriers. At the undoped lattice the gap changes by no more than 0.01 eV in r²SCAN and LAK, and narrows in TASK. Against the rigid bands', the optical mass changes by no more than 8% in r²SCAN, TASK and LAK."}, "run_times": ["PBEsol relaxation of a doped cell in VASP, 6 runs (72 atoms): 377 to 1,213 s each on 8 vCPUs (AMD EPYC).", "r²SCAN relaxation of a doped cell in VASP, 4 runs (72 to 144 atoms): 855 to 6,285 s each on 32 vCPUs (AMD EPYC, Intel Xeon).", "r²SCAN bands of the doped cell in VASP (144 atoms): 2,395 s on 32 vCPUs (AMD EPYC).", "r²SCAN bands of the undoped cell in VASP (144 atoms): 1,694 s on 32 vCPUs (AMD EPYC).", "r²SCAN bands of the undoped cell with carriers in a uniform background in VASP (144 atoms): 1,873 s on 32 vCPUs (Intel Xeon).", "TASK bands of the doped cell in VASP (144 atoms): 3,658 s on 32 vCPUs (AMD EPYC).", "TASK bands of the undoped cell in VASP (144 atoms): 2,910 s on 32 vCPUs (Intel Xeon).", "TASK bands of the undoped cell with carriers in a uniform background in VASP (144 atoms): 2,340 s on 32 vCPUs (AMD EPYC).", "LAK bands of the doped cell in VASP (144 atoms): 2,630 s on 32 vCPUs (AMD EPYC).", "LAK bands of the undoped cell in VASP (144 atoms): 3,335 s on 32 vCPUs (AMD EPYC).", "LAK bands of the undoped cell with carriers in a uniform background in VASP (144 atoms): 2,055 s on 32 vCPUs (AMD EPYC).", "r²SCAN stress of the doped cell in VASP (144 atoms): 3,150 s on 32 vCPUs (AMD EPYC).", "r²SCAN stress of the undoped cell in VASP (144 atoms): 1,878 s on 32 vCPUs (Intel Xeon)."]}